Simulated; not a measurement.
{"formula": "C6H8FeN4O3", "space_group": "P-1", "property": "effective masses", "method": {"name": "r²SCAN+rVV10 without spin–orbit coupling or phonons, as the bare bands' conductivity masses, averaged over each edge's carriers at 300 K", "program": "The DFT code and BoltzTraP2 26.3.1"}, "notes": ["A carrier's mass is the harmonic mean over directions.", "The distance to the next band is the least at one k-point, among the states within 0.1 eV of the edge.", "A density-of-states mass gives the effective density of states at 300 K, and can lie under the conductivity mass where a band isn't parabolic.", "Values are capped at 50 mₑ. A heavier mass is only rough, and the interpolation's noise can make it far too light.", "Coordinates of k are in the reciprocal axes of the conventional cell.", "The remaining notes are on the crystal's structure and ground state.", "In a crystal of molecules, the gap in r²SCAN+rVV10 was typically 35 to 45% narrower than by G₀W₀ in our tests."], "structure": {"cell": {"a": 6.792, "b": 7.509, "c": 9.311, "alpha": 77.34, "beta": 71.97, "gamma": 78.68}, "sites": [["Fe", "2i", 0.2696, 0.2835, 0.1349], ["C", "2i", 0.0247, 0.2079, 0.2246], ["C", "2i", 0.143, 0.762, 0.1131], ["C", "2i", 0.2048, 0.7167, 0.3691], ["C", "2i", 0.246, 0.4597, 0.2683], ["C", "2i", 0.2551, 0.5716, 0.4724], ["C", "2i", 0.3347, 0.2312, 0.4855], ["O", "2i", 0.1299, 0.8546, 0.7204], ["O", "2i", 0.2882, 0.4392, 0.8292], ["O", "2i", 0.4363, 0.0268, 0.82], ["N", "2i", 0.1993, 0.6464, 0.2454], ["N", "2i", 0.2792, 0.4162, 0.4093], ["N", "2i", 0.2788, 0.3866, 0.9592], ["N", "2i", 0.4464, 0.1091, 0.1667], ["H", "2i", 0.0265, 0.2132, 0.8664], ["H", "2i", 0.1746, 0.8625, 0.371], ["H", "2i", 0.2016, 0.8931, 0.0918], ["H", "2i", 0.2148, 0.6946, 0.0138], ["H", "2i", 0.2264, 0.1421, 0.485], ["H", "2i", 0.2764, 0.5639, 0.5834], ["H", "2i", 0.3253, 0.2367, 0.6032], ["H", "2i", 0.4934, 0.1757, 0.4276]], "relaxed_in": "r²SCAN+rVV10", "starting_structure": "a measured one from the Crystallography Open Database"}, "values": {"electron_mass_mₑ": 22, "electron_masses_by_direction_mₑ": {"at 9° from [1−10]": 9.8, "at 13° from [11−1]": 44, "at 18° from c": "over 50"}, "electron_density_of_states_mass_mₑ": 13, "effective_density_of_conduction_states_at_300_K_per_cm3": 1.1e+21, "conduction_bottom_at": "zone-boundary point k = (0, 0, 0.5)", "distance_to_the_next_conduction_band_eV": 0.06, "hole_mass_mₑ": 8.9, "hole_masses_by_direction_mₑ": {"at 18° from b": 5.3, "at 16° from [1−11]": 8.8, "along [10−1]": 28}, "hole_density_of_states_mass_mₑ": 7.4, "effective_density_of_valence_states_at_300_K_per_cm3": 5.1e+20, "valence_top_at": "zone-boundary point k = (0.5, 0.5, 0)", "distance_to_the_next_valence_band_eV": 0.01}, "ground_state": {"method": "r²SCAN+rVV10", "program": "dft", "energy_above_hull_meV_per_atom": 391, "magnetic_order": "none"}, "notes_on_the_results": {"notes": ["Electrons, whose edge lies at the zone-boundary point k = (0, 0, 0.5): 9.79 mₑ at 9° from [1−10], 43.8 at 13° from [11−1] and 79 at 18° from c, with a harmonic mean of 21.8. Their density-of-states mass, with all bands and valleys, is 12.5 mₑ. At the edge's own wavevector, the next band lies 0.20 eV higher. Among the states within 0.1 eV of the edge, that vertical distance falls to about 0.06 eV.", "The remaining notes are on the crystal's structure and ground state.", "Its volume ends 9% smaller than in the measured structure from which it began. The calculation leaves out thermal and zero-point expansion."], "on_the_method": {"known_error": "We have no test on crystals of molecules or on bands as narrow as its electrons' and holes', whose masses depend strongly on the functional, and whose real carriers often hop as small polarons."}}, "run_times": {"this_property": ["r²SCAN+rVV10 single point with band energies, 4 runs (44 atoms, 24 k-points): from 15 s (bands at 74 k-points) to 35 s (bands at 320 k-points) on 16 vCPUs (AMD EPYC), summing to 1.8 min.", "BoltzTraP2, band interpolation and Boltzmann transport (44 atoms, 6 bands, 269 irreducible k-points): 3 s on 4 vCPUs (AMD EPYC).", "Together these used 30 vCPU-minutes."]}}